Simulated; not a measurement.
{"formula": "Ni3Pd2Se8", "space_group": "C2/m", "property": "Bader charges", "method": {"name": "r²SCAN, with Bader's analysis of the density", "program": "our DFT code", "known_error": "In our tests on over 100 crystals, our DFT code's and VASP's mean charges of an element differed by 0.01 e in the median, and by about 0.3 e at most, in perchlorates, where our DFT code's match a calculation with all the electrons."}, "notes": ["A Bader charge is not an oxidation state: in a salt it's usually smaller, and in an alloy it also counts how the atoms share the space.", "Our own script averages the atoms' charges, and gives any maximum of the density on a bond between two like atoms of a non-metal or metalloid to those atoms.", "Electrons between the atoms, as in an electride, count as an atom's unless the density has a maximum there."], "values": {"mean_charges_e": {"Ni": 0.48, "Pd": 0.21, "Se": -0.23}, "mean_basin_volumes_Å3": {"Ni": 10.7, "Pd": 17.8, "Se": 22.5}}, "structure": {"cell": {"a": 10.741, "b": 7.208, "c": 6.464, "beta": 98.38}, "sites": [["Ni", "2a", 0, 0, 0], ["Ni", "4h", 0, 0.2473, 0.5], ["Pd", "4i", 0.2846, 0, 0.9425], ["Se", "4i", 0.1161, 0, 0.3617], ["Se", "4i", 0.376, 0, 0.5955], ["Se", "8j", 0.1148, 0.2347, 0.8471]], "relaxed_in": "r²SCAN", "starting_structure": "a calculated one from the Alexandria database"}, "ground_state": {"method": "r²SCAN", "program": "our DFT code", "energy_above_hull_meV_per_atom": 68, "magnetic_order": "none"}, "run_times": {"this_property": ["Our DFT code, r²SCAN single point with Bader charges (13 atoms, 384 k-points): 39 s on 16 vCPUs (Intel Xeon)."]}}